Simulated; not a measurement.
{"series": "The intrinsic stacking fault on (1 1 1) in fcc crystals", "what_changes": "the crystal", "about": "These values are gathered from the members' own records, and the series may have further members that aren't given here. A pair of members is compared in the methods that have both. The methods disagree on it if two put it in opposite orders, each by more than any stated margin, and it's otherwise too close to tell if one is within that margin. Signs are counted likewise. A percentage is null where the mean size is within the margin. Agreement between methods doesn't show that they're right.", "quantities": [{"quantity": "the fault's energy, in mJ/m²", "methods_and_checks": [{"for": ["Al", "Cu", "Ru", "Rh", "Pd", "Ag", "Ir", "Pt", "Au", "Pb"], "about": "r²SCAN relaxed a member in our DFT code, with plane waves and PAW, and any other functional is a single point on that structure, scaled to its own volume but for HSE06 and TASK. Against measured intrinsic faults in eight fcc metals, three of them from compilations, the median error was 7% (11 mJ/m²) in r²SCAN, 9% in PBEsol and 21% in RPBE. Other stackings weren't checked, nor any hcp metal but Co."}, {"for": ["Co", "Ni"], "about": "Against measured intrinsic faults in eight fcc metals, three of them from compilations, the median error was 7% (11 mJ/m²) in r²SCAN, 9% in PBEsol and 21% in RPBE. Other stackings weren't checked, nor any hcp metal but Co."}], "members": [{"member": "Al", "r2SCAN": 159.0, "PBEsol": 128.0, "RPBE": 121.0, "LDA": 135.0}, {"member": "Co"}, {"member": "Ni"}, {"member": "Cu", "r2SCAN": 50.4, "PBEsol": 47.0, "RPBE": 39.7, "LDA": 50.2}, {"member": "Ru", "r2SCAN": -611.0, "PBEsol": -586.0, "RPBE": -535.0, "LDA": -602.0}, {"member": "Rh", "r2SCAN": 248.0, "PBEsol": 224.0, "RPBE": 194.0, "LDA": 235.0}, {"member": "Pd", "r2SCAN": 161.0, "PBEsol": 167.0, "RPBE": 129.0, "LDA": 182.0}, {"member": "Ag", "r2SCAN": 18.7, "PBEsol": 25.1, "RPBE": 12.7, "LDA": 28.9}, {"member": "Ir", "r2SCAN": 437.0, "PBEsol": 387.0, "RPBE": 357.0, "LDA": 398.0, "r2SCAN in VASP": 439.0}, {"member": "Pt", "r2SCAN": 336.0, "PBEsol": 322.0, "RPBE": 280.0, "LDA": 335.0}, {"member": "Au", "r2SCAN": 30.8, "PBEsol": 32.4, "RPBE": 25.1, "LDA": 33.2}, {"member": "Pb", "r2SCAN": 55.2, "PBEsol": 48.0, "RPBE": 47.0, "LDA": 49.1}]}]}